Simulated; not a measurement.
{"formula": "La2Rh4InGe3", "space_group": "P-4m2", "property": "optical response and colour of a metal", "method": {"name": "r²SCAN", "program": "dft", "known_error": "In our tests on 21 metals, its reflectance near 633 nm missed the measured one by 4 percentage points in the median, but by 19 to 28 in copper, TiN and AuAl₂, and in an earlier test by 38 in VN."}, "notes": ["The spectrum is that of independent particles, without local fields or spin–orbit coupling. The free electrons' damping isn't calculated, but taken as 0.1 eV. The transitions between bands are smeared by 0.1 eV, and their lifetimes, which would smooth peaks and dips, are left out.", "A reflectance is a flat surface's at normal incidence, and the colour is that of its mirror reflection in daylight. They and ε are means over polarisations. The film is free-standing and has that mean ε, and the sunlight is AM1.5G. The sphere is far smaller than the wavelength, and a value for a range is a mean over photon energy. The dip is the lowest clear local minimum from 390 to 750 nm, and its place is only rough.", "r²SCAN misplaces the f levels of La, so the transitions from or to them are unreliable.", "The lowest plasmon is taken as the first energy at which ε₁ rises through zero with an ε₂ under 2, or under 5 if that zero is sharp. The strongest peak of energy loss can lie far higher. Over 8 eV ε₁ often grazes zero, so the plasmon can be many eV wide, and another zero could have counted. Its energy hasn't been tested against measurement."], "values": {"unscreened_plasma_energy_of_free_electrons_eV": 3.84, "least_unscreened_plasma_energy_over_polarisations_eV": 2.7, "polarisation_of_plasmon_and_onset": "across c", "lowest_plasmon_eV": 13.55, "interband_onset_eV": null, "reflectance_percent": {"450 nm": 47, "550 nm": 51, "633 nm": 49, "650 nm": 50}, "permittivity_at_633_nm": {"ε1": 0.48, "ε2": 16}, "dip_in_reflectance": {"wavelength_nm": 490, "reflectance_percent": 44}, "interband_ε2": {"0.5 eV": 58, "0.75 eV": 52, "1 eV": 39, "1.25 eV": 24, "1.5 eV": 18, "2 eV": 16, "3 eV": 12, "5 eV": 8.4}, "colour_CIELAB": {"L*": 76, "a*": 1, "b*": 3, "C*": 3}, "sunlight_absorbed_by_an_opaque_piece_percent": 43, "daylight_through_a_10_nm_film_percent": 30, "width_of_hyperbolic_range_eV": 0.0, "absorption_of_a_small_sphere_in_water_um2_per_um3": {"400 to 700 nm": 18, "700 to 1350 nm": 6.3}, "mean_interband_ε2_from_800_to_2500_nm": 37}, "structure": {"cell": {"a": 4.286, "c": 10.502}, "sites": [["La", "2g", 0, 0.5, 0.2465], ["Rh", "1a", 0, 0, 0], ["Rh", "1b", 0.5, 0.5, 0], ["Rh", "2g", 0, 0.5, 0.6456], ["In", "1c", 0.5, 0.5, 0.5], ["Ge", "1d", 0, 0, 0.5], ["Ge", "2g", 0, 0.5, 0.878]], "relaxed_in": "r²SCAN", "starting_structure": "a calculated one from the Alexandria database"}, "ground_state": {"method": "r²SCAN", "program": "dft", "energy_above_hull_meV_per_atom": 34, "magnetic_order": "none"}, "notes_on_the_results": {"notes": ["The free electrons' plasma energy is 3.84 eV (4.3 across c and 2.7 along c). The plasmon is given for light polarised across c, where the crystal conducts best. That polarisation's ε₁ first rises through zero at 1.67 eV, but with an ε₂ of 16 that is too damped to count as a plasmon. The lowest zero that is sharp, or has little loss, is the plasmon at 13.55 eV.", "For light polarised across c, the ε₂ of the transitions between bands is already over 1 at 0.3 eV, the lowest energy that is looked at, so no onset is given. A clear window, in which it stays under 1 just above the plasmon, is looked for only where the plasmon lies under 5 eV.", "At 633 nm, by axis, ε is 1.2 + 19i across c and −0.89 + 10i along c. Depending on the polarisation, it reflects 52% across c and 44% along c, a contrast of 8 points.", "The absorption of a small sphere of it in water has no strong, clear peak between 0.5 and 5 eV, but rises to 51 μm² per μm³ by 5 eV. The sphere's plasmon needs ε₁ near −3.5 and a small ε₂.", "From 6.17 eV to 7.07 eV, ε₁ is negative for one polarisation and positive for another, and that is the widest of several such stretches. But to count as hyperbolic it has to be larger in size than ε₂ in both, and no such range is 0.05 eV wide. Within that stretch it comes nearest at 6.70 eV, where ε is 0.89 + 6.5i across c and −0.97 + 7.0i along c."]}, "run_times": {"this_property": ["r²SCAN single point with independent-particle optics (10 atoms, 294 k-points, 147-point k-mesh for the optics, 176 bands, k·p interpolation between the k-points): 97 s on 4 vCPUs (AMD EPYC)."]}}